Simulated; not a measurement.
{"formula": "SrCaCoO4", "space_group": "P-1", "property": "orbital make-up of the electronic states", "method": {"name": "r²SCAN+U (U = 2.3 eV on Co), with Löwdin's projections of the states", "program": "our DFT code", "known_error": "In our tests on eleven compounds of Cr to Ni, VASP's U, which acts on other orbitals than our DFT code's, gave the d states 1 to 9 points more of the valence edge, in one made the lowest empty state another band's, and moved the d states' centre up by up to 0.4 eV and the anion's p down by up to 0.6 in the five where those were compared, while another choice of orbitals often changes a share by 10 to 60% of itself."}, "notes": ["Our DFT code projects the states on free atoms' orbitals, made orthogonal by Löwdin's method, and our own script averages over energy, so counts and shares are approximate.", "A shell's centre is the mean energy of the middle 80% of its filled states, over all its element's atoms, and its marks are the means around their 10% and 90% points. Its count includes its share of the bonds, so a formally empty shell has one too.", "What a shell has below the lowest energy that is counted, as in the 2s bands of N, O and F, is left out, so its count can be short.", "Energies are from the valence-band top, and states are counted down to −12 eV. A shell may have gaps between its marks, so its centre is a mean and needn't be a level. Weight in a distant band can pull a mark far out, and the centre too.", "The U lowers the filled states of the shell that it acts on and raises the empty ones, so these figures depend on its size.", "The shares of the highest filled and the lowest empty state are means over any states that are degenerate with them. Those within 0.3 eV can differ, since a flatter band nearby can outweigh that state.", "The rest of the states lies in shells that aren't named, such as most elements' outer s, or in no orbital, as between the atoms. Most metals' empty p shells aren't projected on, so their neighbours' counts and shares take in part of that weight.", "The empty d shells of Sr and Ca are projected on for the shares, and not for the counts.", "The d shells of Sr and Ca are wide enough to take in part of the neighbours' states, so their weight in the filled states can be too high.", "The remaining notes are on the crystal's structure and ground state.", "In our tests on oxides, the gap in r²SCAN with a U missed measured ones by 0.5 eV on average, and was about as often too wide as too narrow.", "r²SCAN+U can choose the wrong magnetic order, or give one to a crystal that really has none."], "values": {"filled_shells": {"Co 3d": {"electrons_per_atom": 6.7, "centre_eV": -5.03, "lower_mark_eV": -6.5, "upper_mark_eV": -1.3}, "O 2p": {"electrons_per_atom": 5.1, "centre_eV": -1.99, "lower_mark_eV": -3.8, "upper_mark_eV": -0.5}}, "shares_within_0.3_eV_of_the_valence_band_top_percent": {"O 2p": 78, "Co 3d": 17, "Sr 4d": 1, "Ca 3d": 1, "the rest": 3}, "shares_within_0.3_eV_of_the_conduction_band_bottom_percent": {"Co 3d": 68, "O 2p": 27, "Sr 4d": 2, "Ca 3d": 1, "the rest": 2}, "shares_of_the_highest_filled_state_percent": {"O 2p": 80, "Co 3d": 16, "Ca 3d": 1, "Sr 4d": 1, "the rest": 2}, "shares_of_the_lowest_empty_state_percent": {"Co 3d": 68, "O 2p": 27, "Sr 4d": 2, "Ca 3d": 1, "the rest": 3}}, "structure": {"cell": {"a": 5.62, "b": 5.678, "c": 6.803, "alpha": 91, "beta": 108.06, "gamma": 93.58}, "sites": [["Sr", "2i", 0.2287, 0.24, 0.4358], ["Ca", "2i", 0.3047, 0.228, 0.9599], ["Co", "2i", 0.244, 0.7473, 0.1842], ["O", "2i", 0.0456, 0.7659, 0.3431], ["O", "2i", 0.0586, 0.7653, 0.9241], ["O", "2i", 0.4549, 0.5137, 0.2317], ["O", "2i", 0.4764, 0.9944, 0.241]], "relaxed_in": "r²SCAN+U (U = 2.3 eV on Co)", "starting_structure": "a calculated one from the Alexandria database"}, "ground_state": {"method": "r²SCAN+U", "program": "our DFT code", "energy_above_hull_meV_per_atom": 92, "magnetic_order": "antiferromagnetic"}, "notes_on_the_results": {"notes": ["The remaining notes are on the crystal's structure and ground state.", "The crystal's relaxation began in space group P2_1/m with 14 atoms in the primitive cell, and didn't keep that symmetry."]}, "run_times": {"this_property": ["Our DFT code, r²SCAN+U single point with density of states, 2 runs (28 atoms, 48 k-points, 504-point k-mesh for the density of states, spin-polarised): 2.5 to 2.8 min each on 16 vCPUs (AMD EPYC).", "Of these, the runs added for the analysis of the shells (methods run: r²SCAN+U) used 41 vCPU-minutes.", "Of these, the runs added for the analysis of the band edges (methods run: r²SCAN+U) used 44 vCPU-minutes.", "A calculation may also rest on runs that weren't added for it."]}}